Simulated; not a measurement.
{"formula": "Ba5Sr3Pt2", "space_group": "Ibam", "property": "Bader charges", "method": {"name": "r²SCAN, with Bader's analysis of the density", "program": "our DFT code", "known_error": "In our tests on over 100 crystals, our DFT code's and VASP's mean charges of an element differed by 0.01 e in the median, and by about 0.3 e at most, in perchlorates, where our DFT code's match a calculation with all the electrons."}, "notes": ["Sites are numbered by element in the order of the structure's list, and are given only where an element's atoms differ by 0.05 e or more.", "A Bader charge is not an oxidation state: in a salt it's usually smaller, and in an alloy it also counts how the atoms share the space.", "Our own script averages the atoms' charges, and gives any maximum of the density on a bond between two like atoms of a non-metal or metalloid to those atoms.", "The values leave out spin–orbit coupling.", "The remaining notes are on the crystal's structure and ground state.", "r²SCAN can give a metal moments that are too large, or that the real one lacks, and can choose the wrong order."], "caution": "Some of these results are doubtful; see the notes after them.", "values": {"mean_charges_e": null}, "structure": {"cell": {"a": 12.652, "b": 17.889, "c": 8.979}, "sites": [["Ba", "4a", 0, 0, 0.25], ["Ba", "8g", 0, 0.2582, 0.25], ["Ba", "8j", 0.2373, 0.3772, 0], ["Sr", "4b", 0.5, 0, 0.25], ["Sr", "8j", 0.2384, 0.6217, 0], ["Pt", "8j", 0.0024, 0.6228, 0]], "relaxed_in": "r²SCAN", "starting_structure": "a calculated one from the Alexandria database"}, "ground_state": {"method": "r²SCAN", "program": "our DFT code", "energy_above_hull_meV_per_atom": 36, "magnetic_order": "ferromagnetic", "kind_of_order_is_decided_in_this_method": false}, "notes_on_the_results": {"notes": ["A run for this analysis departs from the ground state's: a moment differs by 0.41 μB. So one of the two isn't converged, or they are in different states. For that reason its figures, which follow, don't count as the crystal's values.", "Bader charges, in e, as each element's mean: Ba +0.60, Sr +0.31 and Pt −1.97.", "Where an element's atoms differ, their charges by site are: Ba1 +0.08, Ba2 +0.86, Ba3 +0.62, Sr1 +1.18 and Sr2 −0.13.", "The atoms' regions have mean volumes, in Å³, of: Ba 51.1, Sr 53.3 and Pt 46.4.", "The remaining notes are on the crystal's structure and ground state.", "The magnetic order is undecided, since the lowest states are too close to rank with confidence."]}, "run_times": {"this_property": ["Our DFT code, r²SCAN single point with Bader charges, 2 runs (20 atoms, 96 k-points, spin-polarised): 7.0 to 7.7 min each on 16 vCPUs (Intel Xeon)."]}}